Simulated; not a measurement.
{"property": "migration barrier of a dopant or an impurity", "host": "WS2", "host_structure": "bulk 2H", "guest": "Sb", "defect": "interstitial Sb", "charge": 3, "unpaired_electrons": 0, "choice_of_charge": "A rough first look in r²SCAN tried the charges +3, +1, 0 and −1. This one was taken as the lowest of those over part of the gap. It needn't be the stable one at a given Fermi level.", "definition": "The highest point of the lowest path that was found on which the guest can travel without end in at least one direction, counted from the defect's lowest form (a form is a relaxed local minimum), at a fixed charge and spin. As for diffusion in equilibrium, the path needn't pass through that form, though a guest that starts there has to get out of it first. The guest may take a host atom's site while that atom stays beside it (within 3.3 Å for the lowest form, unless the path has a lower one, and about 4.7 Å on the way, or 0.3 Å more in the larger cell). It leaves out the energy to form the defect, and any trapping at others.", "method": "Plane-wave PAW DFT in our DFT code, on the host's measured lattice (Schutte et al., 1987, doi:10.1016/0022-4596(87)90057-0), with the supercell fixed and all atoms free, but for one far atom in each layer, whose two coordinates along the layer were fixed to keep the layers in register. Forms were relaxed from many starts and joined by climbing-image elastic bands, in r²SCAN at 420 eV, in 72 sites with one mean-value k-point. The search then went on from its low forms and hops in 192 sites with one mean-value k-point. In all it took 50 relaxations and 23 bands in r²SCAN. r²SCAN's barrier is from single points on the deciding structures, at 520 eV with 2×2×2 k-points. HSE06's adds to each of those the change from r²SCAN to HSE06 in the 72-site cell, where both relaxed the forms and the bands. HSE06 had no search of its own. The barrier has no spin polarisation. Single points at 420 eV, with the searches' k-points, then tested the lowest form and the highest saddle against r²SCAN's triplet and, if that lay under 2.5 eV above, against a start with opposite spins. Warnings about magnetism can come from those. A charged cell has a uniform background, and no correction, which would nearly cancel in a barrier. There is no zero-point, thermal, spin–orbit or added dispersion term.", "known_errors": "Against measured barriers of interstitials, r²SCAN missed 13 in covalent semiconductors, mostly silicon, by 0.11 eV on average (at worst 0.75 too low); 5 of H, Li and He in TiO₂, SnO₂ and In₂O₃ by 0.42 eV on average (at worst 1.15 too low); and 10 loosely measured ones, most in nitrides, by 0.43 eV on average (at worst 1.15 too low). HSE06 did about as well. None was of a halogen or in HfO₂, ZrO₂ or Al₂O₃, and a measured barrier can include trapping or be along a harder direction. The search can miss a lower form or path. A second one, with other random starts and twice the effort, moved 3 of 97 barriers by over 0.1 eV. VASP, on the same structures, came within 0.02 eV of 18 r²SCAN barriers of closed-shell defects in hosts with a gap, on average, and 0.11 at worst.", "doubts": ["Some of these results are doubtful; see the notes after them."], "migration_barrier_eV": {"r2SCAN": null, "HSE06": null}, "why_null": {"r2SCAN": "In r²SCAN, at the saddle, holes have spread into the host's valence band, so the defect doesn't hold this charge there.", "HSE06": "In r²SCAN, at the saddle, holes have spread into the host's valence band, so the defect doesn't hold this charge there."}, "path": {"about": "Structures and energies here are r²SCAN's as relaxed, before the final single points, and energies count from form A. A letter stands for all of a form's copies by symmetry, and a hop may be taken either way. Up to five of the lowest forms are listed, with those on the path. Other atoms than those named may lie well off their sites.", "forms": {"A": {"r2SCAN_energy_eV": 0.0, "is": "Sb between the sites. Nearest to the guest are 6 S at 2.54 to 2.55 Å."}, "B": {"r2SCAN_energy_eV": 1.35, "is": "Sb between the sites. Nearest to the guest are 1 S at 2.29 Å, 3 S at 2.50 to 2.72 Å and 1 W at 2.83 Å."}, "C": {"r2SCAN_energy_eV": 5.78, "is": "Sb 0.8 Å from a site of W, with a displaced W atom 2.4 Å from it. Nearest to the guest are 2 S at 2.33 Å, 1 W at 2.40 Å and 2 W at 2.61 to 2.62 Å."}}, "hops": [{"hop": 1, "between": ["A", "A"], "largest_moves": "Sb by 3.1 Å", "r2SCAN_energies_along_it_eV": [0.0, 0.14, 0.65, 0.78, 0.69, 0.44, 0.07, 0.0], "is_the_highest": true}], "a_sequence_of_hops_that_repeats": [1], "at_the_highest_saddle": "Nearest to the guest are 2 S at 2.37 Å and 4 S at 2.88 Å."}, "r2SCAN_as_relaxed_by_sites_in_the_supercell_eV": {"72": 1.47, "192": 0.78, "72, for the larger cell's form and saddle": 1.47}, "structures": {"about": "The cells are the host's measured ones. The atoms are those within 4.5 Å of the guest, in Å from it, as r²SCAN relaxed them. The saddle needn't lie beside the lowest form.", "space_group": "P6_3/mmc (194)", "conventional_cell_ang": [[3.153, 0.0, 0.0], [-1.577, 2.731, 0.0], [0.0, 0.0, 12.323]], "supercell_ang": [[12.612, 0.0, 0.0], [-6.306, 10.922, 0.0], [0.0, 0.0, 24.646]], "lowest_form": ["Sb 0.00 0.00 0.00", "S -1.63 -0.94 1.71", "S 1.63 0.94 -1.71", "S 0.00 -1.88 -1.71", "S 1.63 -0.94 1.71", "S 0.00 1.88 1.71", "S -1.63 0.94 -1.71", "W 0.00 -1.84 3.24", "W -1.60 0.92 3.24", "W 1.60 -0.92 -3.24", "W 0.00 1.84 -3.24", "W 1.60 0.92 3.24", "W -1.60 -0.92 -3.24", "S -3.15 -1.82 -1.63", "S 3.15 1.82 1.63", "S -3.15 1.82 1.63", "S 3.15 -1.82 -1.63", "S 0.00 -3.64 1.63", "S 0.00 3.64 -1.63"], "highest_saddle": ["Sb 0.00 0.00 0.00", "S 1.04 -0.60 2.05", "S -1.04 0.60 -2.05", "S 2.27 0.49 -1.70", "S -2.27 -0.49 1.70", "S -0.71 2.22 1.70", "S 0.71 -2.22 -1.70", "W 0.71 -0.41 -3.33", "W -0.71 0.41 3.33", "S -0.68 -3.20 1.72", "S 0.68 3.20 -1.72", "S 2.43 2.19 1.72", "S -2.43 -2.19 -1.72", "W 0.87 -2.42 3.41", "W -0.87 2.42 -3.41", "W 2.53 0.45 3.41", "W -2.53 -0.45 -3.41", "S 2.43 -3.23 1.74", "S -2.43 3.23 -1.74", "S 4.01 -0.49 1.74", "S -4.01 0.49 -1.74"]}, "notes_on_the_results": {"doubts": ["r²SCAN's barrier changed by -0.69 eV from the smaller supercell to the larger, so it may not be converged in the cell's size. The larger has twice as many layers but is only 15% wider, so the guest is hardly more dilute along them.", "At the highest saddle the closed shell isn't the lowest electronic state. With opposite spins free to part, and no net moment, a single point is lower in r²SCAN by 0.15 eV. In r²SCAN a state with two unpaired electrons is 0.15 eV lower than the closed shell. The barrier as calculated is the closed shell's, and so may be too high."]}, "warnings_in_any_run_including_those_set_aside": {"cutoff_below_recommended": "The cutoff of 420 eV is below the recommended 500 eV.", "neb_end_point": "The last end point has a residual force of 0.0683 eV/Å, so the barrier from this end point is underestimated.", "lost_moment": "An atom or the cell lost its initial magnetic moment."}, "run_times": ["a first look at one charge, with several r²SCAN relaxations side by side, in our DFT code (73 atoms): 311 s on 16 vCPUs (AMD EPYC).", "a stretch of the search, which is many r²SCAN relaxations and elastic bands, in our DFT code, 2 runs (73 to 193 atoms): 3,644 to 3,814 s each on 16 vCPUs (AMD EPYC).", "r²SCAN single point, in our DFT code, 2 runs (73 atoms): 22 to 24 s each on 16 vCPUs (AMD EPYC).", "r²SCAN single point, at the higher cutoff and on the finer mesh, in our DFT code, 2 runs (193 atoms): 236 to 282 s each on 16 vCPUs (AMD EPYC).", "relaxations in r²SCAN and then in HSE06, in our DFT code (73 atoms): 77 s on 16 vCPUs (AMD EPYC).", "elastic bands in r²SCAN and then in HSE06, with their ends' relaxations, in our DFT code (73 atoms): 429 s on 16 vCPUs (AMD EPYC).", "HSE06 single point, in our DFT code (73 atoms): 57 s on 16 vCPUs (AMD EPYC).", "r²SCAN single points that test a closed shell against spin-polarised states, in our DFT code (193 atoms): 621 s on 16 vCPUs (AMD EPYC).", "r²SCAN and HSE06 single points that test a closed shell against spin-polarised states, in our DFT code, 2 runs (73 atoms): 388 to 413 s each on 16 vCPUs (AMD EPYC)."]}